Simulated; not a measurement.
{"formula": "CsPb2BiBr8", "space_group": "P2/m", "property": "band gap", "method": {"name": "HSE06, without phonons or spin–orbit coupling, but for the values that name the coupling", "program": "dft", "known_error": "In our tests on ten halides of Tl or Pb, HSE06 without spin–orbit coupling missed the measured gap by 0.3 eV on average, either way."}, "notes": ["The change that spin–orbit coupling makes to the gap is from HSE06 made self-consistent with it.", "If this is a halide perovskite, its gap with the coupling is far too narrow: in our tests by 0.5 eV with germanium, and in static cubic cells by 1.1 to 2.1 with tin and 1.5 with lead.", "Coordinates of k are in the reciprocal axes of the conventional cell."], "values": {"band_gap_eV": 2.9, "gap_type": "indirect", "valence_top_at": "zone-boundary point k = (0, 0.5, 0)", "conduction_bottom_at": "zone-boundary point k = (0, 0, 0.5)", "least_direct_gap_eV": 3.15, "least_direct_gap_at": "zone-boundary point k = (0.5, 0, 0)", "band_gap_with_spin_orbit_eV": 2.07, "least_direct_gap_with_spin_orbit_eV": 2.32}, "structure": {"cell": {"a": 6.974, "b": 9.379, "c": 7.022, "beta": 90.56}, "sites": [["Cs", "1a", 0, 0, 0], ["Pb", "2l", 0.5, 0.2502, 0.5], ["Bi", "1b", 0, 0.5, 0], ["Br", "2m", 0.2555, 0, 0.584], ["Br", "2n", 0.2306, 0.5, 0.6568], ["Br", "4o", 0.2635, 0.2917, 0.1427]], "relaxed_in": "r²SCAN+rVV10", "starting_structure": "a calculated one from the Alexandria database"}, "ground_state": {"method": "r²SCAN+rVV10", "program": "dft", "energy_above_hull_meV_per_atom": 91, "band_gap_eV": 2.56, "band_gap_with_spin_orbit_eV": 1.76, "magnetic_order": "none"}, "run_times": {"this_property": ["HSE06 single point with band energies, 2 runs (12 atoms): 9 s (8 k-points, bands at 2 k-points) and 11 s (24 k-points, bands at 6 k-points) on 16 vCPUs.", "HSE06+SOC single point with band energies (12 atoms, 8 k-points, bands at 2 k-points): 3.1 min on 16 vCPUs (Intel Xeon).", "Together these used 55 vCPU-minutes."]}}